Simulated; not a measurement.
{"formula": "Sr8PtBi5", "space_group": "I-4", "property": "electric field gradients and quadrupole couplings", "method": {"name": "r²SCAN+rVV10", "program": "dft", "known_error": "These runs use's own PAW data, which differ from the ground state's."}, "notes": ["Spin–orbit coupling is left out, which can move the gradients at and beside Pt and Bi. In our tests it moved some heavy elements' by next to nothing, and Bi's in Bi₂Se₃ by over half.", "We haven't compared a gradient at Pt with measurement, so the known error doesn't cover it."], "caution": "Some of these results are doubtful; see the notes after them.", "values": {"sites": {"Sr1": {"Vzz_1e21_V_per_m2": 3.38, "asymmetry": 0.51, "isotope": "87Sr", "quadrupole_coupling_size_MHz": 24.9, "highest_NQR_line_MHz": 4.06}, "Sr2": {"Vzz_1e21_V_per_m2": 2.99, "asymmetry": 0.74, "isotope": "87Sr", "quadrupole_coupling_size_MHz": 22.0, "highest_NQR_line_MHz": 3.5}, "Pt": {"Vzz_1e21_V_per_m2": -6.2, "asymmetry": 0.0}, "Bi1": {"Vzz_1e21_V_per_m2": 1.47, "asymmetry": 0.0, "Vzz_axis": "along c", "isotope": "209Bi", "quadrupole_coupling_size_MHz": 15.0, "highest_NQR_line_MHz": 2.49}, "Bi2": {"Vzz_1e21_V_per_m2": 15.1, "asymmetry": 0.41, "Vzz_axis": "at 82° to its shortest bond (to Sr)", "isotope": "209Bi", "quadrupole_coupling_size_MHz": 154, "highest_NQR_line_MHz": 25.4}}}, "structure": {"cell": {"a": 9.948, "c": 10.032}, "sites": [["Sr", "8g", 0.0649, 0.3089, 0.9533], ["Sr", "8g", 0.0769, 0.1756, 0.3052], ["Pt", "2a", 0, 0, 0], ["Bi", "2c", 0, 0.5, 0.25], ["Bi", "8g", 0.1267, 0.2479, 0.6295]], "relaxed_in": "r²SCAN+rVV10", "starting_structure": "a calculated one from the Alexandria database"}, "ground_state": {"method": "r²SCAN+rVV10", "program": "dft", "energy_above_hull_meV_per_atom": 66, "magnetic_order": "none"}, "notes_on_the_results": {"notes": ["The gradients are for atoms at rest. Vzz is the tensor's principal value of largest size. A coupling is the size of eQVzz/h, for the isotope's tabulated quadrupole moment Q (Stone, IAEA, INDC(NDS)-0833, 2021, and for Bi arXiv:2503.19488). A site's number counts its element's sites in the structure's order.", "At Bi1, a coarser mesh of k-points changes the gradient by 13%.", "By Löwdin's projections in the DFT code, Bi1's p orbital along the axis of Vzz holds 1.31 electrons, and the two across it 1.29 each on average; Bi2's p orbital along the axis of Vzz holds 1.27 electrons, and the two across it 1.32 each on average. These counts move charge from anions to cations, so they compare only between sites with like neighbours, and to about 0.03 electron. In our tests an imbalance of under 0.2 electron followed the gradient poorly.", "The gradient at Pt is what is left of large parts that cancel.", "At Sr1, Sr2 and Pt, a coarser mesh of k-points may change the gradient by up to a quarter, or by 0.04 × 10²¹ V/m² where it is small.", "The remaining notes are on the crystal's structure and ground state.", "The ground state's Fermi level lies about 0.3 eV below a gap of about 0.8 eV, with 1 hole between them for every 14 atoms.", "Spin–orbit coupling takes the ground state's density of states at the Fermi level from 0.59 to 0.42 per eV per atom. So large a change may come from a sharp peak, and is then unreliable."]}, "run_times": {"this_property": ["r²SCAN+rVV10 single point with electric field gradients (14 atoms, 500 k-points): 4.4 min on 4 vCPUs (Intel Xeon).", "r²SCAN+rVV10 single point with electric field gradients on a coarser k-mesh as a check (14 atoms, 192 k-points): 2.7 min on 4 vCPUs (Intel Xeon).", "r²SCAN+rVV10 single point (14 atoms, 192 k-points): 39 s on 16 vCPUs (Intel Xeon).", "Together these used 39 vCPU-minutes."]}}